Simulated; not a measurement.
{"formula": "Ag6Mo10O33", "space_group": "P-1", "property": "band gap", "method": {"name": "HSE06, without phonons or spin–orbit coupling, but for the values that name the coupling", "program": "dft", "known_error": "In our tests on 25 oxides of early transition metals to which it gave 2 to 4 eV, HSE06 missed the measured gap, mostly an edge of absorption, by 0.4 eV on average, and was usually too wide."}, "notes": ["HSE06's band edges were sought on its k-mesh, at points where the ground state's bands lie at or near their edges, and where its own levels pointed to a narrower gap. So a place that symmetry doesn't fix is usually taken from those bands, and is only rough.", "Coordinates of k are in the reciprocal axes of the conventional cell."], "values": {"band_gap_eV": 3.12, "gap_type": "indirect", "valence_top_at": "zone-boundary point k = (0, 0.5, 0.5)", "conduction_bottom_at": "near k = (0.44, −0.2, 0.09)", "least_direct_gap_eV": 3.15, "least_direct_gap_at": "zone-boundary point k = (0.5, 0, 0.5)", "band_gap_with_spin_orbit_eV": 3.07}, "structure": {"cell": {"a": 7.527, "b": 8.18, "c": 11.269, "alpha": 83.68, "beta": 77.36, "gamma": 74.75}, "sites": [["Ag", "2i", 0.1606, 0.478, 0.2098], ["Ag", "2i", 0.347, 0.0146, 0.2474], ["Ag", "2i", 0.494, 0.4472, 0.7621], ["Mo", "2i", 0.0678, 0.7647, 0.5074], ["Mo", "2i", 0.1505, 0.2041, 0.97], ["Mo", "2i", 0.182, -0.0007, 0.6842], ["Mo", "2i", 0.2904, 0.797, 0.9836], ["Mo", "2i", 0.4348, 0.2281, 0.4922], ["O", "1a", 0, 0, 0], ["O", "2i", 0.0302, 0.0115, 0.3764], ["O", "2i", 0.0373, 0.6201, 0.6264], ["O", "2i", 0.0993, 0.1713, 0.7742], ["O", "2i", 0.1054, 0.6686, 0.0218], ["O", "2i", 0.1787, 0.2122, 0.1181], ["O", "2i", 0.1778, 0.6512, 0.3814], ["O", "2i", 0.1864, 0.1756, 0.5188], ["O", "2i", 0.215, 0.8273, 0.7879], ["O", "2i", 0.2574, 0.3539, 0.8887], ["O", "2i", 0.2937, 0.8242, 0.5303], ["O", "2i", 0.327, 0.8006, 0.1301], ["O", "2i", 0.3484, 0.0065, 0.9208], ["O", "2i", 0.3915, 0.3826, 0.5917], ["O", "2i", 0.4049, 0.3306, 0.3531], ["O", "2i", 0.4432, 0.0148, 0.6216], ["O", "2i", 0.4839, 0.6509, 0.9147]], "relaxed_in": "r²SCAN", "starting_structure": "a calculated one from the Materials Project"}, "ground_state": {"method": "r²SCAN", "program": "dft", "energy_above_hull_meV_per_atom": 15, "band_gap_eV": 2.03, "magnetic_order": "none"}, "notes_on_the_results": {"notes": ["The gap with spin–orbit coupling is HSE06's, less the 0.05 eV that the coupling takes from the gap in r²SCAN on this structure."]}, "run_times": {"this_property": ["HSE06 single point with band energies (49 atoms, 18 k-points, bands at 8 k-points): 1.9 min on 32 vCPUs (AMD EPYC).", "r²SCAN+SOC single point with band energies (49 atoms, 18 k-points, with a search for the band edges over many further k-points): 90 s on 16 vCPUs (AMD EPYC).", "Together these used 86 vCPU-minutes.", "Of these, the runs added for a study of the band edges with spin–orbit coupling (methods run: r²SCAN+SOC) used 24 vCPU-minutes.", "A calculation may also rest on runs that weren't added for it."]}}